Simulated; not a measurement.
{"formula": "AgAlS2", "space_group": "P3m1", "property": "core-level shift in X-ray photoemission", "of": {"line": "Al 2p", "reference": "aluminium, in space group 225"}, "method": {"name": "r²SCAN without spin–orbit coupling, with a core electron taken out of one atom in a supercell of 36 atoms, and the valence electrons relaxed (ΔSCF). Our own script subtracts the reference crystal's result", "program": "VASP 6.6.1, with our DFT code and pydefect 0.10.1 for a charged supercell's images", "known_error": "In our tests on 31 lines of mostly covalent crystals with a gap and no oxygen or halogen, it missed the measured shifts by 0.3 eV on average, usually too high, and by about 0.9 in diamond, AlN and ZnS, while in ionic oxides most shifts were about 1 eV too high."}, "notes": ["The hole leaves the supercell charged. The screening part includes a correction of +0.35 eV for its periodic images, with the electrons' permittivity of 6.5 to 7.5 that our DFT code gives in r²SCAN.", "Counted from the valence band's top, as the known error's measurements of such crystals are too, a shift tells as much of that top as of the atom's charge. Counted from the Fermi level, as most spectra are, the line would lie higher by up to that top's real distance from the conduction band. The top is r²SCAN's, whose error differs between kinds of state, so a small shift between two crystals with unlike tops may be the functional's.", "A positive shift is a higher binding energy than the reference's. The initial-state part is from the level's depth in the ground state, and the screening part is positive where the hole is screened less well than in the reference. Satellites, vibrations and surfaces are left out.", "The level's depth is from the crystal's own cell, and the screening part from two runs of the supercell with the same settings, with the hole and without. There the hole's atom is a species of its own, and the others may have softer PAW files.", "The reference was calculated at its measured structure.", "The remaining notes are on the crystal's structure and ground state.", "The measured crystal that matches it was made under high pressure, and may be only metastable at normal pressure.", "A real form can lie above another if it is made at high pressure or temperature. DFT can also misrank two forms, as r²SCAN puts rutile above anatase, and hcp Co above bcc.", "r²SCAN puts Cu's and Ag's filled d levels too high, so such a compound's gap is typically 0.6 to 1.1 eV too narrow, and can close."], "values": {"binding_energy_from_the_valence_band_top_eV": 73.12, "binding_energy_shift_eV": 0.42, "initial_state_part_eV": -0.54, "screening_part_eV": 0.97, "counted_from": "the valence band's top", "reference_counted_from": "the Fermi level"}, "structure": {"cell": {"a": 3.517, "c": 6.852}, "sites": [["Ag", "1a", 0, 0, 0], ["Al", "1b", "1/3", "2/3", 0.4652], ["S", "1a", 0, 0, 0.6462], ["S", "1c", "2/3", "1/3", 0.2614]], "relaxed_in": "r²SCAN", "starting_structure": "a measured one from the Crystallography Open Database"}, "ground_state": {"method": "r²SCAN", "program": "our DFT code", "energy_above_hull_meV_per_atom": 74, "magnetic_order": "none"}, "notes_on_the_results": {"notes": ["The remaining notes are on the crystal's structure and ground state.", "The crystal lies 74 meV per atom above another structure of this formula, a measured one (COD 1509153) in space group I-42d."]}, "run_times": {"this_property": ["Our DFT code, r²SCAN DFPT permittivity and Born charges with their ground state (4 atoms, 320 k-points, further k-points of its own for the field's response): 20 s on 4 vCPUs (AMD EPYC).", "pydefect, image-charge correction: 2 s on 4 vCPUs (Intel Xeon).", "Its runs, timed or not, include those on its reference."]}}